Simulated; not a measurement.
{"formula": "SrZnF4", "space_group": "I4_1/a", "property": "point defect", "of": {"defect": "interstitial Sr"}, "method": {"name": "r²SCAN supercell at one k-point, searched from several starting structures in PBEsol, corrected for its size, and set against HSE06's band edges", "program": "VASP 6.6.1, with our DFT code for the band edges and the permittivity, and pydefect 0.10.1 for the correction"}, "notes": ["Charges from +2 to 0 were calculated, in a supercell of 60 atoms whose images lie 10.4 Å apart. There, at one mean-value k-point, away from Γ, VASP relaxed six defect structures with PBEsol, and then, with r²SCAN, the best at each charge that the defect held. A relaxation stops, often at its first step in the second functional, once it is predicted to gain under 4 meV more in the first or 8 meV in the second, and that gain is counted. One that runs out of steps may have up to 50 meV left. The size correction (after Kumagai and Oba) uses a static permittivity of 8.0 to 11.6 by axis.", "The remaining notes are on the crystal's structure and ground state.", "The gap of a halide in r²SCAN is typically 25 to 35% too narrow, by our tests."], "caution": "Some of these results are doubtful; see the notes after them.", "structure": {"origin_choice": 2, "cell": {"a": 5.445, "c": 11.635}, "sites": [["Sr", "4a", 0, 0.25, 0.125], ["Zn", "4b", 0, 0.25, 0.625], ["F", "16f", 0.1638, -0.0036, 0.7103]], "relaxed_in": "r²SCAN", "starting_structure": "a measured one from the Crystallography Open Database"}, "values": {"stable_charges": null, "transition_levels": null, "formation_energy_with_fermi_level_at_valence_band_top_eV": null, "formation_energy_with_fermi_level_in_mid_gap_eV": null}, "ground_state": {"method": "r²SCAN", "program": "our DFT code", "energy_above_hull_meV_per_atom": 17, "magnetic_order": "none"}, "notes_on_the_results": {"notes": ["The band edges are HSE06's, by our DFT code, 7.6 eV apart. Aligned by the mean electrostatic potential, HSE06's valence-band top lies 1.23 eV below r²SCAN's, and its conduction-band bottom 0.48 eV above r²SCAN's, whose gap is 5.89 eV with the supercell's settings. Unless it is said below, a deep level stays put while those edges move, so its depth changes by that edge's shift.", "The defect's levels aren't settled, since at a charge of 0 the whole cell rearranged. Started from the same rearrangement, the perfect supercell gains nothing that matters in PBEsol, so the rearrangement is the defect's own, and reaches too far for this cell.", "The study goes on without counting those runs of the defect, so none of the numbers below is settled. That leaves no calculated state at a charge of 0, though one there may be stable. It may lie far lower, so any formation energy below may be far too high, and any charge beyond those that were calculated is a guess. As the Fermi level rises through the gap, the defect's charge goes from +2 to +1, then 0. (+2/+1) lies 5.33 eV above the valence-band top and 2.28 eV below the conduction-band bottom: its electron traps itself on a pair of Zn that were 3.05 Å apart. That comes from the closed shell's own orbital, counted from the band edge, which avoids the self-interaction that spreads such a carrier. This level moves with that edge, so HSE06's shift is no part of its depth. In our tests an electron that spreads this far over its neighbours came out up to 1 eV deeper than in HSE06, where that charge often wasn't stable. (+1/0) isn't settled: at a charge of 0, a state that holds its electron may be missing. It isn't known whether the defect can turn negative.", "At a charge of +2, it has 8 F at 2.30 to 2.67 Å, and one Zn atom has moved 2.0 Å away from it. At a charge of +1 the defect has the trapped electron. It is shared by two Zn, which close from 3.05 to 2.57 Å and hold 36% and 19% of its orbital.", "Formation energy, not settled: −0.05 eV with the Fermi level in mid-gap (−7.65 eV at the valence-band top and 5.21 eV or less at the conduction-band bottom), under the conditions of growth that favour the defect most, with a chemical potential, counted from the element at 0 K, of −4.95 eV for Sr, in equilibrium with elemental Zn, solid SrF₂ from the Materials Project and solid ZnF₂ from the Materials Project. Under the conditions that favour it least, it costs 5.59 eV more. Where the energy is below zero, the defect would form until it had moved the Fermi level. These energies put the crystal 17 meV per atom above its competing phases of other formulas, which is within the functional's error, so it is taken as level with them, which narrows the chemical potentials' range or fixes them.", "At a charge of +1 the defect can capture a hole from the valence-band top, which frees 5.33 eV. Its luminescence isn't settled, since its levels aren't, so these numbers are only for information. The atoms then move, by 9.6 amu^½ Å in mass-weighted distance, and give 3.34 eV to phonons, so the emission peaks at 1.99 eV. Of that relaxation, 0.72 eV is the correction for the cell's size, mostly for the ions' polarisation beyond it. The motion and its forces are only those within the cell. By the forces that set off that motion, the phonons' mean energy is 29 meV, and so the Huang–Rhys factor is 117. That makes the band 0.73 eV wide at half its height in the cold, and 1.03 eV at 300 K. The two states' parabolas cross 0.30 eV up, which is the classical barrier to capture without light. Any error in HSE06's gap passes into these energies.", "At a charge of 0 at least one starting structure didn't settle, or rearranged the whole cell, and is left out.", "These further numbers aren't settled. A state at a charge of 0 isn't counted, since the whole cell rearranged. If it is counted, then by r²SCAN's own states, at +2 and 0, without the trapped one, (+2/0) lies 2.30 eV below the conduction-band bottom.", "Only its likeliest places were calculated, so a lower one may have been missed. At a charge of +2 it has pushed one Zn so far that it may have taken that atom's site, and left that atom as the interstitial. The two may then cost less apart. Only the nearest neighbours are listed, so longer bonds may be left out.", "Another form of this crystal is 2 meV per atom lower, so this one may be unstable to a distortion that this supercell can't hold."], "on_the_method": {"known_error": "This sort of defect wasn't checked systematically, but donors' levels deeper than 0.1 eV were 0.4 eV from measured ones on average, and anion vacancies' 0.6 eV; formation energies were 0.5 eV off for Schottky and Frenkel pairs, nearly all in halides, and a like calculation of neutral oxygen vacancies was 0.8 eV off."}}, "run_times": {"this_property": ["Our DFT code, r²SCAN single point (12 atoms, 75 k-points): 8 s on 4 vCPUs (AMD EPYC).", "Our DFT code, HSE06 single point with band energies (12 atoms, 32 k-points, bands at 1 k-point): 25 s on 16 vCPUs (AMD EPYC).", "Our DFT code, r²SCAN single point with band energies (12 atoms, 128 k-points, bands at 4 k-points): 9 s on 4 vCPUs (AMD EPYC).", "Our DFT code, r²SCAN DFPT Γ-point phonons, permittivity and Born charges with their ground state (12 atoms, 75 k-points, further k-points of its own for the field's response): 16 s on 16 vCPUs (AMD EPYC).", "pydefect, finite-size charge corrections, 10 runs: 2 to 4 s each on 4 vCPUs (AMD EPYC), summing to 26 s.", "Its runs, timed or not, include those on the perfect crystal, and any on an element, but not those behind its hull of competing phases."]}}